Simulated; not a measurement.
{"formula": "SrFeCoSi2", "space_group": "I-4m2", "property": "Bader charges", "method": {"name": "r²SCAN, with Bader's analysis of the density", "program": "our DFT code", "known_error": "In our tests on over 100 crystals, our DFT code's and VASP's mean charges of an element differed by 0.01 e in the median, and by about 0.3 e at most, in perchlorates, where our DFT code's match a calculation with all the electrons."}, "notes": ["A Bader charge is not an oxidation state: in a salt it's usually smaller, and in an alloy it also counts how the atoms share the space.", "Our own script averages the atoms' charges, and gives any maximum of the density on a bond between two like atoms of a non-metal or metalloid to those atoms.", "Electrons between the atoms, as in an electride, count as an atom's unless the density has a maximum there.", "The remaining notes are on the crystal's structure and ground state.", "r²SCAN puts the magnetic metals Cr, Fe and Co too low in energy beside many of their compounds, so one that has been made can seem unstable, most of all where that element is among its competing phases.", "r²SCAN can give a metal moments that are too large, or that the real one lacks, and can choose the wrong order."], "caution": "The crystal's structure or ground state is in some doubt; see the notes after the results.", "structure": {"cell": {"a": 4.01, "c": 10.572}, "sites": [["Sr", "2a", 0, 0, 0], ["Fe", "2c", 0, 0.5, 0.25], ["Co", "2d", 0, 0.5, 0.75], ["Si", "4e", 0, 0, 0.3491]], "relaxed_in": "r²SCAN", "starting_structure": "a calculated one from the Alexandria database"}, "values": {"mean_charges_e": {"Sr": 1.37, "Fe": -0.31, "Co": -0.53, "Si": -0.27}, "mean_basin_volumes_Å3": {"Sr": 17.5, "Fe": 14.5, "Co": 15.0, "Si": 19.0}}, "ground_state": {"method": "r²SCAN", "program": "our DFT code", "energy_above_hull_meV_per_atom": 108, "magnetic_order": "ferrimagnetic", "kind_of_order_is_decided_in_this_method": false}, "notes_on_the_results": {"notes": ["The remaining notes are on the crystal's structure and ground state.", "The magnetic order is undecided, since the lowest states are too close to rank with confidence."]}, "run_times": {"this_property": ["Our DFT code, r²SCAN single point with Bader charges (5 atoms, 1,152 k-points, spin-polarised): 63 s on 4 vCPUs (AMD EPYC)."]}}